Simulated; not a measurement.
{"formula": "CuNbO3", "space_group": "P2_1/c", "property": "point defect", "of": {"defect": "F on O's site", "site": ["O", "4e", 0.247, 0.6215, 0.0056]}, "method": {"name": "HSE06 supercell at one k-point, with the atoms held where r²SCAN left them after a search in PBEsol, and corrected for its size", "program": "VASP 6.6.1, with our DFT code for the band gap and the permittivities, and pydefect 0.10.1 for the correction"}, "notes": ["Only the nearest neighbours are listed, so longer bonds may be left out.", "A shallow level's depth isn't the hybrid's own, since the model takes its mass and permittivity from the study in r²SCAN.", "The remaining notes are on the crystal's structure and ground state.", "A real form can lie above another if it is made at high pressure or temperature. DFT can also misrank two forms, as r²SCAN puts rutile above anatase, and hcp Co above bcc.", "r²SCAN binds monovalent Cu in oxides too weakly against divalent Cu and the metal, by about 0.1 eV for each Cu atom in our test against measurement. So it makes Cu₂O unstable against CuO and Cu, though the real one is stable.", "r²SCAN puts Cu's and Ag's filled d levels too high, so such a compound's gap is typically 0.8 to 1.5 eV too narrow, and can close."], "caution": "Some of these results are doubtful; see the notes after them.", "structure": {"cell": {"a": 5.65, "b": 5.115, "c": 7.685, "beta": 95.35}, "sites": [["Cu", "4e", 0.2403, 0.2303, 0.0025], ["Nb", "4e", 0.2584, 0.732, 0.2815], ["O", "4e", 0.0527, 0.0646, 0.8079], ["O", "4e", 0.247, 0.6215, 0.0056], ["O", "4e", 0.437, 0.0549, 0.1917]], "relaxed_in": "r²SCAN", "starting_structure": "a measured one from the Crystallography Open Database"}, "values": {"host_band_gap_eV": 1.82, "stable_charges": [1, 0], "further_charges_may_be_stable": true, "transition_levels": [{"charges": "+1/0", "above_valence_band_eV": 1.82, "below_conduction_band_eV": 0.0, "kind": "shallow donor"}]}, "ground_state": {"method": "r²SCAN", "program": "our DFT code", "energy_above_hull_meV_per_atom": 73, "magnetic_order": "none"}, "notes_on_the_results": {"notes": ["Charges from +1 to −1 were calculated, in a supercell of 80 atoms whose images lie 10.2 Å apart. There, at one mean-value k-point, away from Γ, VASP relaxed twelve defect structures with PBEsol, and then, with r²SCAN, the best at each charge that the defect held. A relaxation stops, often at its first step in the second functional, once it is predicted to gain under 4 meV more in the first or 8 meV in the second, and that gain is counted. One that runs out of steps may have up to 50 meV left. The size correction (after Kumagai and Oba) uses a static permittivity of 35 to 54 by axis. Of three sites it is on the one that is lowest at a charge of +1, by 0.11 and 0.15 eV in PBEsol. Its other charges were started only there, and on another site its levels may differ. Of the six sites that O has, only three were calculated.", "VASP then ran HSE06 on two of the defect's structures and on the perfect cell, with the atoms held. Those are the states that were stable in r²SCAN or might become so, and the hybrid hasn't tested any other charge. The valence-band top is the perfect cell's highest level, moved by r²SCAN's step from its k-point to the true top, and the gap of 1.8 eV is HSE06's by our DFT code.", "As the Fermi level rises through the gap, the defect's charge goes from +1 to 0. (+1/0) is shallow: no deeper state of its electron was found, and a hydrogen-like model with a calculated band mass of 1.3 free-electron masses binds it by under 0.01 eV. No negative state was found to be stable in the gap.", "Counting from the valence-band top, the study from r²SCAN's energies, in the same gap, has (+1/0) shallow, under 0.01 eV from the conduction-band bottom by a hydrogen-like model.", "At a charge of +1, it has 2 Nb at 2.15 to 2.30 Å and 1 Cu at 2.20 Å, where O had 2 Nb at 1.89 to 2.19 Å and 1 Cu at 2.00 Å.", "In HSE06 some of the charge is in a band at a charge of 0, so that state is left out.", "At a charge of −1 the extra electrons spread widely from each of the search's usual starting structures that settled in PBEsol, whose conduction band lies too low. So four distorted starting structures were relaxed again at a k-point where that band lies 0.22 eV higher. None gave a settled structure with those electrons localised in the gap. A DX centre isn't ruled out.", "These further numbers aren't settled. A state at a charge of 0 isn't counted, since some of the charge is in a band. If it is counted, then by HSE06's own states, at +1 and 0, (+1/0) lies 0.12 eV below the conduction-band bottom. The energy of so spread an electron depends on the cell. At its one k-point, the perfect crystal's lowest empty level lies 0.09 eV above the conduction-band bottom, and the electron gains up to 0.15 eV by exchange with itself.", "The remaining notes are on the crystal's structure and ground state.", "The crystal's relaxation began in space group Pc with 20 atoms in the primitive cell, and ended within 0.03 Å of the higher symmetry of space group P2_1/c.", "Another structure of this formula, a measured one (COD 1530352) in space group C2/m, lies 41 meV per atom below the crystal."], "on_the_method": {"known_error": "Twenty donors' levels were 0.13 eV from measured ones on average, but the eight deeper than 0.1 eV were 0.3 off and the worst 1.2."}}, "run_times": {"this_property": ["Our DFT code, r²SCAN single point (20 atoms, 48 k-points): 16 s on 4 vCPUs (Intel Xeon).", "Our DFT code, r²SCAN single point (20 atoms, 168 k-points): 8 s on 16 vCPUs (AMD EPYC).", "Our DFT code, HSE06 single point with band energies (20 atoms, 72 k-points, bands at 4 k-points): 2.9 min on 16 vCPUs (Intel Xeon).", "Our DFT code, r²SCAN single point with band energies (20 atoms, 80 k-points, bands at 4 k-points): 19 s on 4 vCPUs (Intel Xeon).", "Our DFT code, r²SCAN DFPT Γ-point phonons, permittivity and Born charges with their ground state (20 atoms, 96 k-points, further k-points of its own for the field's response): 1.9 min on 16 vCPUs (AMD EPYC).", "pydefect, finite-size charge corrections, 13 runs: 2 to 3 s each on 4 vCPUs, summing to 32 s.", "Its runs, timed or not, include those on the perfect crystal, and the semilocal search for the defect's structures."]}}